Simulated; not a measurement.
{"formula": "Tl2MgBrCl3", "space_group": "Immm", "property": "relaxed structure and formation energy", "method": {"name": "r²SCAN+rVV10", "program": "our DFT code"}, "notes": ["A learned potential took the relaxation's first steps, and DFT finished it. No distortion of lower symmetry was looked for, except any that an order of spins or orbitals brings, so the crystal may be unstable against one.", "The values with spin–orbit coupling rest on a further run, with no atom moved. All the others leave it out. In our tests on six compounds, our DFT code and VASP differed by 0.01 eV per atom on average in the coupling's effect on the formation energy.", "The hull is built from a list of measured and predicted phases of these elements, in the same method. Most of those were relaxed by a learned potential and then loosely by DFT, which in a few left the potential's cell as it was.", "Without spin–orbit coupling, which lowers free atoms of Tl, Pb, Bi and Po, the cohesive energy is too high.", "A label such as Cl1 counts that element's sites, in the structure's order.", "The formation energy is relative to hcp Tl, hcp Mg, solid Br₂ and Cl₂ molecules.", "Our list of phases has no other structure of this formula, so none was compared.", "Without spin–orbit coupling, the gap in r²SCAN+rVV10 of a halide of Tl or Pb is typically about 10% too narrow.", "With spin–orbit coupling a gap in r²SCAN+rVV10 is usually too narrow, so it needn't be nearer the real one than the gap without."], "structure": {"cell": {"a": 4.898, "b": 5.207, "c": 15.758}, "sites": [["Tl", "4i", 0, 0, 0.3545], ["Mg", "2a", 0, 0, 0], ["Br", "2d", 0.5, 0, 0.5], ["Cl", "2b", 0, 0.5, 0.5], ["Cl", "4i", 0, 0, 0.1581]], "relaxed_in": "r²SCAN+rVV10", "before_relaxation": {"source": "a calculated one from the Alexandria database", "space_group": "Immm", "cell": {"a": 5.014, "b": 5.356, "c": 15.922}, "sites": [["Tl", "4i", 0, 0, 0.355], ["Mg", "2a", 0, 0, 0], ["Br", "2d", 0.5, 0, 0.5], ["Cl", "2b", 0, 0.5, 0.5], ["Cl", "4i", 0, 0, 0.1565]]}}, "values": {"formation_energy_eV_per_atom": -1.522, "energy_above_hull_meV_per_atom": 73, "cohesive_energy_eV_per_atom": 3.23, "band_gap_eV": 3.76, "gap_is_direct": false, "least_direct_gap_eV": 4.1, "density_g_per_cm3": 5.12, "volume_Å3_per_atom": 28.71, "magnetic_order": "none", "formation_energy_with_spin_orbit_eV_per_atom": -1.467, "band_gap_with_spin_orbit_eV": 3.47, "least_direct_gap_with_spin_orbit_eV": 3.8, "dimensions_of_bonding": 3, "is_polar": false, "nearest_neighbours_Å": {"Mg–Cl": 2.45, "Mg–Br": 2.6, "Tl–Cl": 3.1}, "neighbours": {"Tl": "7 Cl (1 at 3.10, 2 at 3.47 and 4 at 3.58 Å) and 2 Br at 3.35 Å", "Mg": "4 Cl (2 at 2.45 and 2 at 2.49 Å) and 2 Br at 2.60 Å [MgCl₄Br₂ octahedron]", "Br": "2 Mg at 2.60 Å (180° apart) and 4 Tl at 3.35 Å", "Cl1": "2 Mg at 2.45 Å (180° apart) and 4 Tl at 3.47 Å", "Cl2": "1 Mg at 2.49 Å and 5 Tl (1 at 3.10 and 4 at 3.58 Å)"}, "lowest_mixture_of_other_formulas": [{"formula": "TlMgCl3", "space_group": "Pnma", "share_of_atoms": 0.714, "formation_energy_eV_per_atom": -1.85, "structure_is_from": "OQMD"}, {"formula": "TlBr", "space_group": "Pm-3m", "share_of_atoms": 0.286, "formation_energy_eV_per_atom": -0.954, "structure_is_from": "the Materials Project"}], "energy_above_that_mixture_meV_per_atom": 73}, "notes_on_the_results": {"notes": ["Through its 2 Br and 7 Cl, Tl shares faces with 5 Tl and 4 Mg, edges with 4 Tl, and corners with 8 Tl and 1 Mg. Through its 2 Br and 4 Cl, Mg shares faces with 8 Tl, and corners with 2 Tl and 4 Mg (Mg–Cl/Br–Mg 180°).", "No moments survive from a start with parallel spins.", "The band gap is indirect, from the zone-boundary point k = (0, 0, 1) to the zone-boundary point k = (0.5, 0, 0.5). The least direct gap lies at a point near k = (0.5, 0, 0). Here k is in the reciprocal axes of the conventional cell."], "on_the_method": {"known_error": "On compounds with a large volume per atom in our tests, it missed measured formation enthalpies by 0.06 eV per atom and volumes by 1.7% on average. Its competing phases and elements may have used any of our builds. Put on one zero, their energies agreed within 0.13 meV per atom in nine of ten, but about one magnetic run in fifty ended in another state."}}, "run_times": {"relaxation_and_ground_state": ["The learned potential PET-MAD, first guess at the structure, which DFT may not use (7 atoms): 19 s on 4 vCPUs (AMD EPYC).", "Our DFT code, r²SCAN+rVV10 single point, 2 runs (7 atoms): 9 s (32 k-points) and 11 s (64 k-points, spin-polarised) on 4 vCPUs (Intel Xeon).", "Our DFT code, r²SCAN+rVV10 relaxation (7 atoms, 64 k-points, 6 steps): 13 s on 4 vCPUs (Intel Xeon).", "Our DFT code, r²SCAN+rVV10 relaxation (7 atoms, 192 k-points, 2 steps): 5 s on 16 vCPUs (Intel Xeon).", "Our DFT code, r²SCAN+rVV10 single point with band energies, 2 runs (7 atoms, 64 k-points): 7 s (bands at 16 k-points) and 12 s (bands at 59 k-points) on 4 vCPUs (Intel Xeon).", "Our DFT code, r²SCAN+rVV10+SOC single point with band energies, 2 runs (7 atoms, 32 k-points): 7 s (bands at 11 k-points) and 14 s (with a search for the band edges over many further k-points) on 16 vCPUs (Intel Xeon).", "Together these used 12 vCPU-minutes."]}}